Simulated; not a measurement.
{"formula": "Sc3Pd4Sn4", "space_group": "Immm", "property": "electric field gradients and quadrupole couplings", "method": {"name": "r²SCAN", "program": "our DFT code", "known_error": "In our tests on 74 crystals, 83 quadrupole couplings of various elements lay typically 10% from the measured ones, and within 25% four times in five, though small ones can be far off."}, "notes": ["The gradients are for atoms at rest. Vzz is the tensor's principal value of largest size. A coupling is the size of eQVzz/h, for the isotope's tabulated quadrupole moment Q (Stone, IAEA, INDC(NDS)-0833, 2021). A site's number counts its element's sites in the structure's order.", "Spin–orbit coupling is left out, which can move the gradients at and beside Sn. In our tests it moved some heavy elements' by next to nothing, and Bi's in Bi₂Se₃ by over half.", "The gradient at Pd is what is left of large parts that cancel. In our repeats of gradients over 0.3 × 10²¹ V/m² that passed our other checks, our DFT code's and VASP's sizes differed by over a quarter at 3 of 36 sites of Pd and 12 of 55 of Pt."], "caution": "Some of these results are doubtful; see the notes after them.", "values": {"sites": {"Sc1": {"Vzz_1e21_V_per_m2": 0.56, "asymmetry": 0.29, "Vzz_axis": "along a", "isotope": "45Sc", "quadrupole_coupling_size_MHz": 2.96, "highest_NQR_line_MHz": 0.629}, "Sc2": {"Vzz_1e21_V_per_m2": 0.83, "asymmetry": 0.81, "Vzz_axis": "along b", "isotope": "45Sc", "quadrupole_coupling_size_MHz": 4.44, "highest_NQR_line_MHz": 0.884}, "Pd": {"Vzz_1e21_V_per_m2": -3.21, "asymmetry": 0.09, "isotope": "105Pd", "quadrupole_coupling_size_MHz": 51.3, "highest_NQR_line_MHz": 15.4}, "Sn1": {"Vzz_1e21_V_per_m2": 12.2, "asymmetry": 0.33}, "Sn2": {"Vzz_1e21_V_per_m2": 7.2, "asymmetry": 0.98}}}, "structure": {"cell": {"a": 4.256, "b": 7.322, "c": 14.204}, "sites": [["Sc", "2a", 0, 0, 0], ["Sc", "4j", 0.5, 0, 0.372], ["Pd", "8l", 0, 0.2962, 0.3217], ["Sn", "4h", 0, 0.1974, 0.5], ["Sn", "4i", 0, 0, 0.2141]], "relaxed_in": "r²SCAN", "starting_structure": "a guess, made by putting other elements into a structure that a learned potential had relaxed, and scaling its cell"}, "ground_state": {"method": "r²SCAN", "program": "our DFT code", "energy_above_hull_meV_per_atom": 87, "magnetic_order": "none"}, "notes_on_the_results": {"notes": ["At Pd, Sn1 and Sn2, a coarser mesh of k-points may change the gradient by up to a quarter, or by 0.04 × 10²¹ V/m² where it is small.", "Where the asymmetry is near 1, Vzz's sign and axis say little."]}, "run_times": {"this_property": ["Our DFT code, r²SCAN single point with electric field gradients (11 atoms, 960 k-points): 17 s on 16 vCPUs (AMD EPYC).", "Our DFT code, r²SCAN single point with electric field gradients (11 atoms, 432 k-points): 34 s on 4 vCPUs (Intel Xeon).", "Together these used 6.8 vCPU-minutes."]}}